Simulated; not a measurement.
{"formula": "BaSr3Mg8", "space_group": "P3m1", "property": "optical response and colour of a metal", "method": {"name": "r²SCAN", "program": "dft", "known_error": "In our tests on 21 metals, its reflectance near 633 nm missed the measured one by 4 percentage points in the median, but by 19 to 28 in copper, TiN and AuAl₂, and in an earlier test by 38 in VN."}, "notes": ["The spectrum is that of independent particles, without local fields or spin–orbit coupling. The free electrons' damping isn't calculated, but taken as 0.1 eV. The transitions between bands are smeared by 0.1 eV, and their lifetimes, which would smooth peaks and dips, are left out.", "A reflectance is a flat surface's at normal incidence, and the colour is that of its mirror reflection in daylight. They and ε are means over polarisations. The film is free-standing and has that mean ε, and the sunlight is AM1.5G. The sphere is far smaller than the wavelength, and a value for a range is a mean over photon energy.", "The lowest plasmon is taken as the first energy at which ε₁ rises through zero with an ε₂ under 2, or under 5 if that zero is sharp. The strongest peak of energy loss can lie far higher. Over 8 eV ε₁ often grazes zero, so the plasmon can be many eV wide, and another zero could have counted. Its energy hasn't been tested against measurement."], "structure": {"cell": {"a": 6.514, "c": 10.475}, "sites": [["Ba", "1a", 0, 0, 0], ["Sr", "1a", 0, 0, 0.3843], ["Sr", "1b", "1/3", "2/3", 0.5025], ["Sr", "1b", "1/3", "2/3", 0.8808], ["Mg", "1c", "2/3", "1/3", 0.441], ["Mg", "1c", "2/3", "1/3", 0.9417], ["Mg", "3d", 0.5015, 0.4985, 0.1942], ["Mg", "3d", 0.8308, 0.1692, 0.6887]], "relaxed_in": "r²SCAN", "starting_structure": "a calculated one from the Alexandria database"}, "values": {"unscreened_plasma_energy_of_free_electrons_eV": 3.15, "least_unscreened_plasma_energy_over_polarisations_eV": 2.55, "polarisation_of_plasmon_and_onset": "across c", "lowest_plasmon_eV": 9.23, "interband_onset_eV": null, "reflectance_percent": {"450 nm": 61, "550 nm": 62, "633 nm": 77, "650 nm": 78}, "permittivity_at_633_nm": {"ε1": -12, "ε2": 6.9}, "interband_ε2": {"0.5 eV": 87, "0.75 eV": 62, "1 eV": 45, "1.25 eV": 26, "1.5 eV": 16, "2 eV": 6.3, "3 eV": 5.5, "5 eV": 1.9}, "plasmonic_quality_−ε1/ε2_at_633_nm": 1.8, "colour_CIELAB": {"L*": 85, "a*": 7, "b*": 4, "C*": 8}, "sunlight_absorbed_by_an_opaque_piece_percent": 26, "daylight_through_a_10_nm_film_percent": 45, "width_of_hyperbolic_range_eV": 0.0, "absorption_of_a_small_sphere_in_water_um2_per_um3": {"400 to 700 nm": 31, "700 to 1350 nm": 3.5}, "mean_interband_ε2_from_800_to_2500_nm": 45}, "ground_state": {"method": "r²SCAN", "program": "dft", "energy_above_hull_meV_per_atom": 4, "magnetic_order": "none"}, "notes_on_the_results": {"notes": ["The free electrons' plasma energy is 3.15 eV (3.4 across c and 2.6 along c). The plasmon is given for light polarised across c, where the crystal conducts best. With the transitions between bands, the lowest plasmon lies at 9.23 eV, where that polarisation's ε₁ rises through zero and ε₂, with the free electrons' part, is 0.21.", "For light polarised across c, the ε₂ of the transitions between bands is already over 1 at 0.3 eV, the lowest energy that is looked at, so no onset is given. A clear window, in which it stays under 1 just above the plasmon, is looked for only where the plasmon lies under 5 eV.", "At 633 nm, depending on the polarisation, it reflects 76% across c and 80% along c, a contrast of 4 points.", "The absorption of a small sphere of it in water has no strong, clear peak between 0.5 and 5 eV, but rises to 207 μm² per μm³ by 5 eV. The sphere's plasmon needs ε₁ near −3.5 and a small ε₂."]}, "run_times": {"this_property": ["r²SCAN single point with independent-particle optics (12 atoms, 240 k-points, 187 bands, k·p interpolation between the k-points): 2.9 min on 4 vCPUs (AMD EPYC)."]}}